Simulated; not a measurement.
{"formula": "TiCrFe", "space_group": "Amm2", "property": "band gap", "method": {"name": "HSE06, without phonons or spin–orbit coupling", "program": "dft", "known_error": "In our tests HSE06 closed several narrow gaps, of up to 0.3 eV, and an optical one of 0.75 eV. A zero can also be false where the real crystal has a lower symmetry."}, "notes": ["The remaining notes are on the crystal's structure and ground state.", "r²SCAN puts the magnetic metals Cr, Fe and Co too low in energy beside many of their compounds, so one that has been made can seem unstable, most of all where that element is among its competing phases.", "r²SCAN can give a metal moments that are too large, or that the real one lacks, and can choose the wrong order."], "caution": "Some of these results are doubtful; see the notes after them.", "structure": {"cell": {"a": 7.748, "b": 4.823, "c": 8.437}, "sites": [["Ti", "4c", 0.1885, 0, 0], ["Ti", "4c", 0.3096, 0, 0.3329], ["Cr", "4c", 0.2436, 0, 0.6675], ["Cr", "4d", 0, 0.2422, 0.2522], ["Fe", "2a", 0, 0, 0.4972], ["Fe", "2b", 0.5, 0, 0.8366], ["Fe", "4e", 0.5, 0.2461, 0.082]], "relaxed_in": "r²SCAN", "starting_structure": "a guess, made by putting other elements into another crystal's structure, and relaxing or resizing it with learned potentials"}, "values": {"band_gap_eV": 0.0}, "ground_state": {"method": "r²SCAN", "program": "dft", "energy_above_hull_meV_per_atom": 154, "band_gap_eV": 0.0, "magnetic_order": "ferrimagnetic", "kind_of_order_is_decided_in_this_method": false}, "notes_on_the_results": {"notes": ["Neither spin has a gap at the Fermi level in HSE06.", "The moments change markedly in HSE06: one on Cr is 2.38 μB, against 0.77 μB in r²SCAN.", "In a metal a hybrid usually overstates the moments of d electrons, so the larger moment needn't be the right one.", "The remaining notes are on the crystal's structure and ground state.", "The magnetic order is undecided, since the lowest states are too close to rank with confidence."]}, "run_times": {"this_property": ["HSE06 single point with band energies (12 atoms, 108 k-points, bands at 12 k-points, spin-polarised): 88 s on 16 vCPUs (AMD EPYC).", "HSE06 single point (12 atoms, 108 k-points, spin-polarised): 1.9 min on 16 vCPUs (AMD EPYC).", "Together these used 54 vCPU-minutes."]}}